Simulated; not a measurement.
{"formula": "Ti2Cu", "space_group": "I4/mmm", "property": "vacancy", "of": {"defect": "Cu vacancy", "charge": 0}, "method": {"name": "r²SCAN supercell, relaxed in a fixed cell", "program": "dft", "known_error": "In 25 pure metals the vacancy's energy was 0.3 eV from the measured one on average and up to 1.1 eV off; no alloy or metallic compound was checked, and of magnetic compounds only two oxides, whose O vacancies were 0.3 and 0.9 eV too high."}, "notes": ["It is in a supercell of 51 atoms that repeats every 10.1 Å.", "In the compound the chemical potential of Cu is at most its element's, and wherever it is lower, the vacancy costs less by as much."], "structure": {"cell": {"a": 2.922, "c": 10.681}, "sites": [["Ti", "4e", 0, 0, 0.3387], ["Cu", "2a", 0, 0, 0]], "relaxed_in": "r²SCAN", "starting_structure": "a calculated one from the Materials Project"}, "values": {"formation_energy_with_its_atom_put_in_its_element_eV": 1.27, "the_same_with_no_atom_moved_eV": 1.5, "element_as": "fcc Cu (space group Fm-3m)", "change_of_net_moment_muB": 0.0}, "ground_state": {"method": "r²SCAN", "program": "dft", "energy_above_hull_meV_per_atom": 0, "magnetic_order": "none"}, "notes_on_the_results": {"notes": ["Relaxing moves the nearest atoms: 8 Ti by 0.08 Å inwards on average; 4 Cu by 0.15 Å outwards on average.", "A learned potential (PET-OMat) gave DFT its first guess, and found no other low minimum by pushing the atoms around this vacancy."]}, "run_times": {"this_property": ["The learned potential PET-OMat, relaxations of a supercell with a vacancy (50 atoms, 1 defect position): 33 s on 16 vCPUs (AMD EPYC).", "r²SCAN relaxation in a fixed cell, 2 runs (3×3×3 k-mesh, 4 steps): 64 s (50 atoms) and 67 s (51 atoms) on 16 vCPUs (AMD EPYC).", "r²SCAN single point, 5 runs: from 13 s (3 atoms, 3,264 k-points) to 3.2 min (50 atoms, 3×3×3 k-mesh, spin-polarised) on 16 vCPUs, summing to 7.5 min.", "r²SCAN single point (3 atoms, 459 k-points): 8 s on 4 vCPUs (AMD EPYC).", "Together these used 2.7 vCPU-hours.", "Its runs, timed or not, include those on the perfect crystal, but not any shared ones behind its element's energy."]}}